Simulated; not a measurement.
{"formula": "Tb3ONSe2", "space_group": "C2/m", "property": "point defect", "of": {"defect": "V on Tb's site", "site": ["Tb", "4i", 0.3926, 0, 0.0555]}, "method": {"name": "r²SCAN supercell at one k-point, searched from several starting structures in PBEsol, relaxed in VASP, given its energies by single points in our DFT code, corrected for its size, and set against HSE06's band edges", "program": "VASP 6.6.1 for the supercells' structures, with our DFT code for their energies, our DFT code for the band edges and the permittivity, and pydefect 0.10.1 for the correction", "known_error": "Twenty-nine levels of Ti to Cu, nearly all in tetrahedral semiconductors, were 0.2 eV from measured ones on average, but both in gaps of over 3.5 eV were 0.8 too high; formation energies were 0.5 eV off for Schottky and Frenkel pairs, nearly all in halides, and a like calculation of neutral oxygen vacancies was 0.8 eV off. All those tests but the oxygen vacancies' had VASP's energies for the supercells, and not our DFT code's. The cells weren't relaxed again in our DFT code, which would usually change the energies only slightly. A capture's relaxation and emission peak are more sensitive to that."}, "notes": ["Aligned by the mean electrostatic potential, HSE06's valence-band top lies 0.35 eV below r²SCAN's, and its conduction-band bottom 0.13 eV above r²SCAN's, whose gap is 2.45 eV with the supercell's settings. The 4f electrons of Tb are held in the core, so any band edge, level or trapping that they would bring is left out. Unless it is said below, a deep level stays put while those edges move, so its depth changes by that edge's shift.", "The remaining notes are on the crystal's structure and ground state.", "Tb is calculated as trivalent, with its 4f electrons held in the core, so their moment and levels are left out. Its PAW file is pslibrary's, regenerated with an added f projector that was set by agreement with VASP.", "Tb's filled 4f level can really lie above the anions' bands, and narrow the gap greatly.", "The gap in r²SCAN is usually too narrow, unless a real 4f level lies inside it."], "caution": "Some of these results are doubtful; see the notes after them.", "structure": {"cell": {"a": 15.548, "b": 3.914, "c": 9.753, "beta": 98.17}, "sites": [["Tb", "4i", 0.0476, 0, 0.2586], ["Tb", "4i", 0.1943, 0, 0.675], ["Tb", "4i", 0.3926, 0, 0.0555], ["O", "4i", 0.4627, 0, 0.8623], ["N", "4i", 0.0952, 0, 0.811], ["Se", "4i", 0.2141, 0, 0.1497], ["Se", "4i", 0.3702, 0, 0.5289]], "relaxed_in": "r²SCAN", "starting_structure": "a calculated one from the Materials Project"}, "values": {"host_band_gap_eV": 2.94, "stable_charges": [2, 1, 0], "further_charges_may_be_stable": true, "transition_levels": [{"charges": "+2/+1", "above_valence_band_eV": 1.25, "below_conduction_band_eV": 1.68}, {"charges": "+1/0", "above_valence_band_eV": 1.97, "below_conduction_band_eV": 0.97}], "formation_energy_with_fermi_level_at_valence_band_top_eV": {"+2": -0.61, "+1": 0.65, "0": 2.62}, "formation_energy_with_fermi_level_in_mid_gap_eV": 2.12, "growth_for_these_energies": {"favours_the_defect": "most", "chemical_potentials_from_elements_at_0_K_eV": {"V": -0.57, "Tb": -1.9}, "in_equilibrium_with": ["solid Tb₄N₂Se₃ from the Materials Project", "solid VN from the Materials Project", "solid Tb₃NSe₃ (structure by analogy)"]}, "unpaired_electrons_outside_4f_shells": {"+2": 0, "+1": 1, "0": 2}, "capture_of_a_carrier": {"charge_before": 2, "captures": "electron", "zero_phonon_line_eV": 1.68, "relaxation_energy_eV": 0.85, "mean_phonon_energy_meV": 70, "huang_rhys_factor": 12.2, "classical_barrier_to_nonradiative_capture_eV": 0.2, "emission_peak_if_radiative_eV": 0.83, "emission_width_at_300_K_eV": 0.61}}, "ground_state": {"method": "r²SCAN", "program": "our DFT code", "energy_above_hull_meV_per_atom": 2, "magnetic_order_without_4f_moments": "none"}, "notes_on_the_results": {"notes": ["Charges from +2 to 0 were calculated, in a supercell of 56 atoms whose images lie 9.7 Å apart. There, at one mean-value k-point, away from Γ, VASP relaxed 17 defect structures with PBEsol, and then, with r²SCAN, the best at each charge that the defect held. A relaxation stops, often at its first step in the second functional, once it is predicted to gain under 4 meV more in the first or 8 meV in the second, and that gain is counted. One that runs out of steps may have up to 50 meV left. The size correction (after Kumagai and Oba) uses a static permittivity of 13.0 to 16.6 by axis. Of three sites it is on the one that is lowest at a charge of +2, by 0.10 and 0.88 eV in PBEsol. Its other charges were started only there, and on another site its levels may differ.", "The formation energies and levels are from single points in our DFT code with r²SCAN, at the same k-point, on the structures that VASP relaxed: the perfect cell's and the defect's at charges of +2, +1 and 0. The elements' energies are our DFT code's too, as the chemical potentials are. The structures, the spins, the orbitals that decide which states count and the relaxation that follows a capture are VASP's. So are r²SCAN's own gap and band edges above. Our DFT code holds the 4f electrons of Tb in the core too, with an f projector that was set by agreement with VASP.", "At a charge of +2, it has 2 N at 1.79 Å and 2 O at 1.81 to 1.90 Å, where Tb had 2 O at 2.28 to 2.31 Å, 2 N at 2.34 Å and 3 Se at 3.05 to 3.10 Å (of which 3 Se are now 3.63 Å away), and lies 0.7 Å off the site. At a charge of +1, with one unpaired electron and 88% of the atoms' spin on one V, it has 2 N at 1.84 to 1.88 Å and 2 O at 1.91 to 2.06 Å, where Tb had 2 O at 2.28 to 2.31 Å, 2 N at 2.34 Å and 3 Se at 3.05 to 3.10 Å (of which 3 Se are now 3.43 to 3.57 Å away), and lies 0.5 Å off the site. At a charge of 0, with two unpaired electrons and 92% of the atoms' spin on one V, it has 2 O at 2.01 to 2.07 Å and 2 N at 2.02 Å, where Tb had 2 O at 2.28 to 2.31 Å, 2 N at 2.34 Å and 3 Se at 3.05 to 3.10 Å (of which 3 Se are now 3.35 to 3.46 Å away), and lies 0.4 Å off the site.", "The competing phases have Tb only as trivalent, so a real phase with another valence could raise the defect's least cost. These energies put the crystal 2 meV per atom above its competing phases of other formulas, which is within the functional's error, so it is taken as level with them, which narrows the chemical potentials' range or fixes them.", "At a charge of +2 the defect can capture an electron from the conduction-band bottom, which frees 1.68 eV. The atoms then move, by 3.2 amu^½ Å in mass-weighted distance, and give 0.85 eV to phonons, so the emission peaks at 0.83 eV. Of that relaxation, 0.18 eV is the correction for the cell's size, mostly for the ions' polarisation beyond it. The motion and its forces are only those within the cell. By the forces that set off that motion, the phonons' mean energy is 70 meV, and so the Huang–Rhys factor is 12. That makes the band 0.57 eV wide at half its height in the cold, and 0.61 eV at 300 K. The two states' parabolas cross 0.20 eV up, which is the classical barrier to capture without light. Any error in HSE06's gap passes into these energies. Stiff modes rule the phonons' mean energy, so the Huang–Rhys factor is a lower bound. This isn't the light of a transition within V's own d or f shells, which wasn't calculated. In our tests in GaN, this method's emission peaks were 0.15 to 0.9 eV too low.", "Where V has a partly filled d or f shell, its levels are less sure, since r²SCAN misplaces such a shell. No run was made at a negative charge, since the search stops where PBEsol shows no level of the defect's own for more electrons, so such a state isn't ruled out.", "N₂ and O₂ are taken as no richer than at 1000 K and 1 bar, and all else is at 0 K. With the Fermi level less than 0.30 eV above the valence-band top its energy is below zero, so it would form until it had pushed the Fermi level back.", "Only the nearest neighbours are listed, so longer bonds may be left out. HSE06 often makes so wide a gap too narrow, by a few tenths of an eV or, in the widest, by over 2 eV, so levels may lie further from one edge or both than is given, and one just inside the true gap may be missed. The edges' error also passes into the formation energies of charged states, and of those with a shallow or localised carrier."]}, "run_times": {"this_property": ["Our DFT code, r²SCAN single point (14 atoms, 36 k-points): 11 s on 4 vCPUs (AMD EPYC).", "Our DFT code, HSE06 single point with band energies (14 atoms, 36 k-points, bands at 2 k-points): 2.6 min on 16 vCPUs (AMD EPYC).", "Our DFT code, r²SCAN single point with band energies (14 atoms, 81 k-points, bands at 4 k-points): 24 s on 4 vCPUs (AMD EPYC).", "Our DFT code, r²SCAN DFPT Γ-point phonons, permittivity and Born charges with their ground state (14 atoms, 60 k-points, 768-point k-mesh for the field's response in a reduced basis): 24 min on 16 vCPUs (AMD EPYC).", "pydefect, finite-size charge corrections, 14 runs: 2 s each on 4 vCPUs (Intel Xeon), summing to 28 s.", "Our DFT code, r²SCAN single point, 4 runs (56 atoms, 1 k-point): from 8 s (charged cell) to 69 s (spin-polarised, charged cell) on 16 vCPUs (Intel Xeon), summing to 1.8 min.", "Its runs, timed or not, include those on the perfect crystal, and any on an element, but not those behind its hull of competing phases."]}}